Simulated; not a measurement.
{"formula": "Ba3SrCa2Mo2O12", "space_group": "P-4m2", "property": "relaxed structure and formation energy", "method": {"name": "r²SCAN", "program": "dft", "known_error": "On oxides and halides in our tests, it missed measured formation enthalpies by 0.07 eV per atom and volumes by 1% on average. Its competing phases and elements may have used one too. Put on one zero, their energies agreed within 0.13 meV per atom in nine of ten, but about one magnetic run in fifty ended in another state."}, "notes": ["A learned potential took the relaxation's first steps, and DFT finished it. No distortion of lower symmetry was looked for, except any that an order of spins or orbitals brings, so the crystal may be unstable against one.", "The hull is built from a list of measured and predicted phases of these elements, in the same method. Most of those were relaxed by a learned potential and then loosely by DFT, which in a few left the potential's cell as it was.", "In our tests the cohesive energies of 22 transition metals missed by 0.4 eV per atom on average, and a compound carries its elements' errors in proportion.", "A label such as Ba1 counts that element's sites, in the structure's order.", "Our list of phases has no other structure of this formula, so none was compared.", "The relaxed crystal is itself among the listed phases, one from the Materials Project.", "The gap in r²SCAN is typically 20 to 30% too narrow, by our tests."], "caution": "Some of these results are doubtful; see the notes after them.", "structure": {"cell": {"a": 5.909, "c": 8.354}, "sites": [["Ba", "1a", 0, 0, 0], ["Ba", "1b", 0.5, 0.5, 0], ["Ba", "1c", 0.5, 0.5, 0.5], ["Sr", "1d", 0, 0, 0.5], ["Ca", "2g", 0, 0.5, 0.2493], ["Mo", "2g", 0, 0.5, 0.7463], ["O", "2g", 0, 0.5, 0.5184], ["O", "2g", 0, 0.5, 0.9771], ["O", "8l", 0.2281, 0.2693, 0.7462]], "relaxed_in": "r²SCAN", "before_relaxation": {"source": "a calculated one from the Materials Project", "space_group": "P-4m2", "cell": {"a": 5.985, "c": 8.463}, "sites": [["Ba", "1a", 0, 0, 0], ["Ba", "1b", 0.5, 0.5, 0], ["Ba", "1c", 0.5, 0.5, 0.5], ["Sr", "1d", 0, 0, 0.5], ["Ca", "2g", 0, 0.5, 0.2505], ["Mo", "2g", 0, 0.5, 0.7491], ["O", "2g", 0, 0.5, 0.5193], ["O", "2g", 0, 0.5, 0.9795], ["O", "8l", 0.2292, 0.269, 0.7488]]}}, "values": {"formation_energy_eV_per_atom": -2.926, "energy_above_hull_meV_per_atom": 18, "cohesive_energy_eV_per_atom": 5.8, "band_gap_eV": 2.48, "density_g_per_cm3": 5.49, "volume_Å3_per_atom": 14.58, "magnetic_order": "none", "dimensions_of_bonding": 3, "is_polar": false, "nearest_neighbours_Å": {"Mo–O": 1.9, "Ca–O": 2.25, "Sr–O": 2.93, "Ba–O": 2.94}, "neighbours": {"Ba1 and Ba2": "12 O at 2.96 to 2.99 Å [BaO₁₂ cuboctahedron]", "Ba3": "12 O (8 at 2.94 and 4 at 2.96 Å) [BaO₁₂ cuboctahedron]", "Sr": "12 O (8 at 2.93 and 4 at 2.96 Å) [SrO₁₂ cuboctahedron]", "Ca": "6 O (1 at 2.25, 4 at 2.26 and 1 at 2.27 Å) [CaO₆ octahedron]", "Mo": "6 O (1 at 1.90, 4 at 1.92 and 1 at 1.93 Å) [MoO₆ octahedron]", "O1": "1 Mo at 1.90 Å, 1 Ca at 2.25 Å, 2 Ba at 2.96 Å and 2 Sr at 2.96 Å", "O2": "1 Mo at 1.93 Å, 1 Ca at 2.27 Å and 4 Ba at 2.96 Å", "O3": "1 Mo at 1.92 Å, 1 Ca at 2.26 Å, 1 Sr at 2.93 Å and 3 Ba (1 at 2.94, 1 at 2.97 and 1 at 2.99 Å)"}, "shortest_distances_of_other_pairs_Å": {"Ba–Mo": 3.6, "Sr–Mo": 3.6, "Ba–Ca": 3.61, "Sr–Ca": 3.62}, "lowest_mixture_of_other_formulas": [{"formula": "Ba2CaMoO6", "space_group": "Fm-3m", "share_of_atoms": 0.75, "formation_energy_eV_per_atom": -2.948, "structure_is_from": "the Materials Project"}, {"formula": "Sr2CaMoO6", "space_group": "P2_1/c", "share_of_atoms": 0.25, "formation_energy_eV_per_atom": -2.933, "structure_is_from": "the Materials Project"}], "energy_above_that_mixture_meV_per_atom": 18}, "notes_on_the_results": {"notes": ["Through its 12 O, Ba1 shares faces with 4 Ba, 2 Sr, 4 Ca and 4 Mo, and corners with 12 Ba. Through its 12 O, Ba2 shares faces with 6 Ba, 4 Ca and 4 Mo, and corners with 4 Ba and 8 Sr. Through its 12 O, Ba3 shares faces with 2 Ba, 4 Sr, 4 Ca and 4 Mo, and corners with 12 Ba. Through its 12 O, Sr shares faces with 6 Ba, 4 Ca and 4 Mo, and corners with 8 Ba and 4 Sr. Through its 6 O, Ca shares faces with 6 Ba and 2 Sr, and corners with 6 Mo. Through its 6 O, Mo shares faces with 6 Ba and 2 Sr, and corners with 6 Ca.", "The formation energy is relative to bcc Ba, fcc Sr (ferromagnetic in r²SCAN, unlike the real metal; the moments lower that metal by about 8 meV per Sr atom), fcc Ca, bcc Mo and O₂ molecules.", "No moments survive from a start with parallel spins.", "Whether the band gap is direct is left open, since the calculated cell is nearly 2 copies of a smaller one, whose bands it folds together."]}, "run_times": {"relaxation_and_ground_state": ["r²SCAN single point, 2 runs (20 atoms): 24 s (36 k-points, spin-polarised) and 29 s (150 k-points) on 4 vCPUs (AMD EPYC).", "r²SCAN relaxation (20 atoms, 36 k-points, 4 steps): 25 s on 4 vCPUs (AMD EPYC).", "r²SCAN single point with band energies (20 atoms, 36 k-points, bands at 64 k-points): 16 s on 16 vCPUs (AMD EPYC).", "r²SCAN single point with band energies (20 atoms, 36 k-points, bands at 23 k-points): 30 s on 4 vCPUs (AMD EPYC).", "Together these used 11 vCPU-minutes."]}}